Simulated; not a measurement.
{"formula": "SrCuSi4O10", "space_group": "P4/ncc", "property": "shifts of the vibrations at Γ with pressure", "method": {"name": "harmonic modes at Γ, from force constants by displacements in r²SCAN, in cells with 2% less and more volume, with the shape and atoms relaxed, in the same magnetic order", "program": "The DFT code, with our own scripts for the modes and their slopes", "known_error": "We haven't tested a magnet's slopes against measurement, but in 14 insulators without moments, half of 62 measured slopes, all under 10 cm⁻¹ per GPa, were met within 0.4."}, "notes": ["A Grüneisen parameter is −d ln ν/d ln V, and a slope is that times the frequency over the bulk modulus, both at zero pressure and 0 K.", "Under 50 cm⁻¹ neither a Grüneisen parameter nor a slope counts as a value, since a small error in the forces can change them much.", "In our tests, two codes' Grüneisen parameters differed by up to 0.15 for lines above 170 cm⁻¹, and mostly by up to 0.4 for those from 90 to 150, and none under 90 was compared. For a line near 90 cm⁻¹ that pressure softens fast, they were −5.9 and −4.4.", "Polar modes are taken at their transverse frequencies.", "The remaining notes are on the crystal's structure and ground state.", "r²SCAN can choose the wrong magnetic order, or give one to a crystal that really has none."], "caution": "The crystal's structure or ground state is in some doubt; see the notes after the results.", "structure": {"origin_choice": 2, "cell": {"a": 7.378, "c": 15.669}, "sites": [["Sr", "4b", 0.75, 0.25, 0], ["Cu", "4c", 0.25, 0.25, 0.0887], ["Si", "16g", 0.008, 0.069, 0.3495], ["O", "8f", 0.5341, 0.4659, 0.25], ["O", "16g", -0.0013, 0.2132, 0.8695], ["O", "16g", 0.0158, 0.1356, 0.0863]], "relaxed_in": "r²SCAN", "starting_structure": "a measured one from the Crystallography Open Database"}, "values": {"highest_mode_slope_cm-1_per_GPa": 7.5, "highest_mode_gruneisen_parameter": 0.55, "least_gruneisen_parameter_of_modes_from_50_cm-1": -15.1, "modes": [{"frequency_cm-1": 40, "symmetry": "Eg", "allowed_in": "Raman", "gruneisen_parameter": null, "slope_cm-1_per_GPa": null, "kinetic_energy_and_motion": "O 48%, Si 29%"}, {"frequency_cm-1": 56, "symmetry": "Eu", "allowed_in": "infrared", "gruneisen_parameter": -6.2, "slope_cm-1_per_GPa": -3.6, "kinetic_energy_and_motion": "O 59%, Sr 22%, Si 18%"}, {"frequency_cm-1": 57, "symmetry": "A2u", "allowed_in": "infrared", "gruneisen_parameter": -11.5, "slope_cm-1_per_GPa": -6.8, "kinetic_energy_and_motion": "O 78%"}, {"frequency_cm-1": 60, "symmetry": "B1g", "allowed_in": "Raman", "gruneisen_parameter": -6.9, "slope_cm-1_per_GPa": -4.3, "kinetic_energy_and_motion": "O 68%, Sr 18%"}, {"frequency_cm-1": 62, "symmetry": "B2g", "allowed_in": "Raman", "gruneisen_parameter": -15.1, "slope_cm-1_per_GPa": -9.8, "kinetic_energy_and_motion": "O 97%"}, {"frequency_cm-1": 63, "symmetry": "B1u", "allowed_in": "neither Raman nor infrared", "gruneisen_parameter": -10.0, "slope_cm-1_per_GPa": -6.6, "kinetic_energy_and_motion": "O 87%"}, {"frequency_cm-1": 68, "symmetry": "B2u", "allowed_in": "neither Raman nor infrared", "gruneisen_parameter": -13.1, "slope_cm-1_per_GPa": -9.2, "kinetic_energy_and_motion": "O 100%"}, {"frequency_cm-1": 74, "symmetry": "Eg", "allowed_in": "Raman", "gruneisen_parameter": -3.0, "slope_cm-1_per_GPa": -2.4, "kinetic_energy_and_motion": "O 53%, Si 23%, Sr 23%"}, {"frequency_cm-1": 76, "symmetry": "A2g", "allowed_in": "neither Raman nor infrared", "gruneisen_parameter": -4.4, "slope_cm-1_per_GPa": -3.5, "kinetic_energy_and_motion": "O 72%, Cu 23%"}, {"frequency_cm-1": 80, "symmetry": "Eu", "allowed_in": "infrared", "gruneisen_parameter": -0.2, "slope_cm-1_per_GPa": -0.2, "kinetic_energy_and_motion": "Sr 33%, O 32%, Cu 18%"}, {"frequency_cm-1": 88, "symmetry": "Eu", "allowed_in": "infrared", "gruneisen_parameter": -3.4, "slope_cm-1_per_GPa": -3.1, "kinetic_energy_and_motion": "O 91%"}, {"frequency_cm-1": 94, "symmetry": "A2g", "allowed_in": "neither Raman nor infrared", "gruneisen_parameter": 2.9, "slope_cm-1_per_GPa": 2.9, "kinetic_energy_and_motion": "O 52%, Si 31%, Cu 17%"}, {"frequency_cm-1": 94, "symmetry": "Eg", "allowed_in": "Raman", "gruneisen_parameter": 0.0, "slope_cm-1_per_GPa": 0.0, "kinetic_energy_and_motion": "O 56%, Sr 29%"}, {"frequency_cm-1": 101, "symmetry": "Eg", "allowed_in": "Raman", "gruneisen_parameter": -0.1, "slope_cm-1_per_GPa": -0.1, "kinetic_energy_and_motion": "O 58%, Cu 18%"}, {"frequency_cm-1": 118, "symmetry": "A1u", "allowed_in": "neither Raman nor infrared", "gruneisen_parameter": -0.7, "slope_cm-1_per_GPa": -0.8, "kinetic_energy_and_motion": "O 48%, Cu 23%, Si 20%"}, {"frequency_cm-1": 123, "symmetry": "B1g", "allowed_in": "Raman", "gruneisen_parameter": 1.6, "slope_cm-1_per_GPa": 2.0, "kinetic_energy_and_motion": "O 77%, Sr 17%"}, {"frequency_cm-1": 124, "symmetry": "B2g", "allowed_in": "Raman", "gruneisen_parameter": 0.0, "slope_cm-1_per_GPa": 0.0, "kinetic_energy_and_motion": "O 51%, Sr 41%"}, {"frequency_cm-1": 129, "symmetry": "Eg", "allowed_in": "Raman", "gruneisen_parameter": 2.5, "slope_cm-1_per_GPa": 3.5, "kinetic_energy_and_motion": "Sr 79%"}, {"frequency_cm-1": 130, "symmetry": "B1u", "allowed_in": "neither Raman nor infrared", "gruneisen_parameter": -0.1, "slope_cm-1_per_GPa": -0.1, "kinetic_energy_and_motion": "O 89%"}, {"frequency_cm-1": 132, "symmetry": "A1g", "allowed_in": "Raman", "gruneisen_parameter": -0.1, "slope_cm-1_per_GPa": -0.2, "kinetic_energy_and_motion": "Cu 53%, O 34%"}, {"frequency_cm-1": 133, "symmetry": "Eu", "allowed_in": "infrared", "gruneisen_parameter": 3.4, "slope_cm-1_per_GPa": 4.8, "kinetic_energy_and_motion": "Sr 76%"}, {"frequency_cm-1": 133, "symmetry": "B2u", "allowed_in": "neither Raman nor infrared", "gruneisen_parameter": 1.5, "slope_cm-1_per_GPa": 2.1, "kinetic_energy_and_motion": "O 90%"}, {"frequency_cm-1": 141, "symmetry": "A1u", "allowed_in": "neither Raman nor infrared", "gruneisen_parameter": 0.4, "slope_cm-1_per_GPa": 0.6, "kinetic_energy_and_motion": "Cu 57%, Sr 24%"}, {"frequency_cm-1": 147, "symmetry": "B2g", "allowed_in": "Raman", "gruneisen_parameter": 4.3, "slope_cm-1_per_GPa": 6.7, "kinetic_energy_and_motion": "Sr 54%, O 43%"}, {"frequency_cm-1": 152, "symmetry": "A2u", "allowed_in": "infrared", "gruneisen_parameter": 2.3, "slope_cm-1_per_GPa": 3.6, "kinetic_energy_and_motion": "Sr 56%, O 29%"}, {"frequency_cm-1": 154, "symmetry": "B1g", "allowed_in": "Raman", "gruneisen_parameter": 1.4, "slope_cm-1_per_GPa": 2.3, "kinetic_energy_and_motion": "Sr 61%, O 32%"}, {"frequency_cm-1": 156, "symmetry": "A1g", "allowed_in": "Raman", "gruneisen_parameter": 0.3, "slope_cm-1_per_GPa": 0.5, "kinetic_energy_and_motion": "Cu 40%, O 40%, Si 20%"}, {"frequency_cm-1": 156, "symmetry": "Eg", "allowed_in": "Raman", "gruneisen_parameter": 2.4, "slope_cm-1_per_GPa": 4.0, "kinetic_energy_and_motion": "O 36%, Sr 36%, Cu 16%"}, {"frequency_cm-1": 161, "symmetry": "Eu", "allowed_in": "infrared", "gruneisen_parameter": 2.5, "slope_cm-1_per_GPa": 4.3, "kinetic_energy_and_motion": "Sr 44%, O 30%, Cu 15%"}, {"frequency_cm-1": 180, "symmetry": "A1u", "allowed_in": "neither Raman nor infrared", "gruneisen_parameter": 1.36, "slope_cm-1_per_GPa": 2.6, "kinetic_energy_and_motion": "Sr 60%, O 22%"}, {"frequency_cm-1": 181, "symmetry": "A2u", "allowed_in": "infrared", "gruneisen_parameter": -0.51, "slope_cm-1_per_GPa": -1.0, "kinetic_energy_and_motion": "Cu 59%, O 30%"}, {"frequency_cm-1": 183, "symmetry": "A2g", "allowed_in": "neither Raman nor infrared", "gruneisen_parameter": -0.59, "slope_cm-1_per_GPa": -1.1, "kinetic_energy_and_motion": "Cu 59%, O 28%"}, {"frequency_cm-1": 217, "symmetry": "B1u", "allowed_in": "neither Raman nor infrared", "gruneisen_parameter": 0.47, "slope_cm-1_per_GPa": 1.1, "kinetic_energy_and_motion": "O 56%, Si 44%"}, {"frequency_cm-1": 220, "symmetry": "A2g", "allowed_in": "neither Raman nor infrared", "gruneisen_parameter": 0.53, "slope_cm-1_per_GPa": 1.2, "kinetic_energy_and_motion": "O 73%, Si 26%"}, {"frequency_cm-1": 223, "symmetry": "B1g", "allowed_in": "Raman", "gruneisen_parameter": 0.61, "slope_cm-1_per_GPa": 1.4, "kinetic_energy_and_motion": "O 51%, Si 47%"}, {"frequency_cm-1": 227, "symmetry": "A1u", "allowed_in": "neither Raman nor infrared", "gruneisen_parameter": -0.77, "slope_cm-1_per_GPa": -1.8, "kinetic_energy_and_motion": "O 91%"}, {"frequency_cm-1": 233, "symmetry": "Eu", "allowed_in": "infrared", "gruneisen_parameter": 0.32, "slope_cm-1_per_GPa": 0.8, "kinetic_energy_and_motion": "O 50%, Cu 34%, Si 16%"}, {"frequency_cm-1": 234, "symmetry": "Eg", "allowed_in": "Raman", "gruneisen_parameter": 0.47, "slope_cm-1_per_GPa": 1.1, "kinetic_energy_and_motion": "O 43%, Cu 40%, Si 16%"}, {"frequency_cm-1": 235, "symmetry": "A2u", "allowed_in": "infrared", "gruneisen_parameter": 1.15, "slope_cm-1_per_GPa": 2.8, "kinetic_energy_and_motion": "O 60%, Sr 21%, Si 17%"}, {"frequency_cm-1": 237, "symmetry": "A1g", "allowed_in": "Raman", "gruneisen_parameter": -0.45, "slope_cm-1_per_GPa": -1.1, "kinetic_energy_and_motion": "O 95%"}, {"frequency_cm-1": 251, "symmetry": "Eu", "allowed_in": "infrared", "gruneisen_parameter": 0.45, "slope_cm-1_per_GPa": 1.2, "kinetic_energy_and_motion": "O 50%, Cu 38%"}, {"frequency_cm-1": 254, "symmetry": "Eg", "allowed_in": "Raman", "gruneisen_parameter": 0.53, "slope_cm-1_per_GPa": 1.4, "kinetic_energy_and_motion": "O 54%, Cu 33%"}, {"frequency_cm-1": 281, "symmetry": "B2u", "allowed_in": "neither Raman nor infrared", "gruneisen_parameter": 0.11, "slope_cm-1_per_GPa": 0.3, "kinetic_energy_and_motion": "O 95%"}, {"frequency_cm-1": 281, "symmetry": "Eu", "allowed_in": "infrared", "gruneisen_parameter": 0.11, "slope_cm-1_per_GPa": 0.3, "kinetic_energy_and_motion": "O 70%, Cu 26%"}, {"frequency_cm-1": 292, "symmetry": "Eg", "allowed_in": "Raman", "gruneisen_parameter": -0.08, "slope_cm-1_per_GPa": -0.2, "kinetic_energy_and_motion": "O 90%"}, {"frequency_cm-1": 292, "symmetry": "Eu", "allowed_in": "infrared", "gruneisen_parameter": -0.17, "slope_cm-1_per_GPa": -0.5, "kinetic_energy_and_motion": "O 92%"}, {"frequency_cm-1": 302, "symmetry": "Eg", "allowed_in": "Raman", "gruneisen_parameter": 0.31, "slope_cm-1_per_GPa": 1.0, "kinetic_energy_and_motion": "O 79%, Cu 16%"}, {"frequency_cm-1": 306, "symmetry": "B2g", "allowed_in": "Raman", "gruneisen_parameter": 0.48, "slope_cm-1_per_GPa": 1.6, "kinetic_energy_and_motion": "O 94%"}, {"frequency_cm-1": 319, "symmetry": "Eu", "allowed_in": "infrared", "gruneisen_parameter": 0.53, "slope_cm-1_per_GPa": 1.8, "kinetic_energy_and_motion": "O 86%"}, {"frequency_cm-1": 323, "symmetry": "B1u", "allowed_in": "neither Raman nor infrared", "gruneisen_parameter": 0.66, "slope_cm-1_per_GPa": 2.2, "kinetic_energy_and_motion": "O 97%"}, {"frequency_cm-1": 325, "symmetry": "B1g", "allowed_in": "Raman", "gruneisen_parameter": 0.71, "slope_cm-1_per_GPa": 2.4, "kinetic_energy_and_motion": "O 96%"}, {"frequency_cm-1": 325, "symmetry": "Eg", "allowed_in": "Raman", "gruneisen_parameter": 0.75, "slope_cm-1_per_GPa": 2.5, "kinetic_energy_and_motion": "O 87%"}, {"frequency_cm-1": 325, "symmetry": "B2u", "allowed_in": "neither Raman nor infrared", "gruneisen_parameter": 0.09, "slope_cm-1_per_GPa": 0.3, "kinetic_energy_and_motion": "Si 63%, O 37%"}, {"frequency_cm-1": 328, "symmetry": "B2g", "allowed_in": "Raman", "gruneisen_parameter": 0.24, "slope_cm-1_per_GPa": 0.8, "kinetic_energy_and_motion": "Si 63%, O 37%"}, {"frequency_cm-1": 337, "symmetry": "Eu", "allowed_in": "infrared", "gruneisen_parameter": 0.28, "slope_cm-1_per_GPa": 1.0, "kinetic_energy_and_motion": "O 81%"}, {"frequency_cm-1": 342, "symmetry": "A2u", "allowed_in": "infrared", "gruneisen_parameter": -0.05, "slope_cm-1_per_GPa": -0.2, "kinetic_energy_and_motion": "O 50%, Si 49%"}, {"frequency_cm-1": 344, "symmetry": "Eg", "allowed_in": "Raman", "gruneisen_parameter": 0.43, "slope_cm-1_per_GPa": 1.6, "kinetic_energy_and_motion": "O 82%"}, {"frequency_cm-1": 350, "symmetry": "A1g", "allowed_in": "Raman", "gruneisen_parameter": 0.5, "slope_cm-1_per_GPa": 1.8, "kinetic_energy_and_motion": "O 89%"}, {"frequency_cm-1": 350, "symmetry": "A2g", "allowed_in": "neither Raman nor infrared", "gruneisen_parameter": 0.04, "slope_cm-1_per_GPa": 0.1, "kinetic_energy_and_motion": "O 55%, Si 44%"}, {"frequency_cm-1": 352, "symmetry": "A1u", "allowed_in": "neither Raman nor infrared", "gruneisen_parameter": 0.51, "slope_cm-1_per_GPa": 1.9, "kinetic_energy_and_motion": "O 89%"}, {"frequency_cm-1": 372, "symmetry": "A1g", "allowed_in": "Raman", "gruneisen_parameter": 0.09, "slope_cm-1_per_GPa": 0.3, "kinetic_energy_and_motion": "O 65%, Si 34%"}, {"frequency_cm-1": 373, "symmetry": "B1g", "allowed_in": "Raman", "gruneisen_parameter": -0.05, "slope_cm-1_per_GPa": -0.2, "kinetic_energy_and_motion": "O 73%, Si 27%"}, {"frequency_cm-1": 374, "symmetry": "A1u", "allowed_in": "neither Raman nor infrared", "gruneisen_parameter": 0.09, "slope_cm-1_per_GPa": 0.3, "kinetic_energy_and_motion": "O 60%, Si 36%"}, {"frequency_cm-1": 374, "symmetry": "B1u", "allowed_in": "neither Raman nor infrared", "gruneisen_parameter": -0.16, "slope_cm-1_per_GPa": -0.6, "kinetic_energy_and_motion": "O 73%, Si 27%"}, {"frequency_cm-1": 380, "symmetry": "B1u", "allowed_in": "neither Raman nor infrared", "gruneisen_parameter": 0.13, "slope_cm-1_per_GPa": 0.5, "kinetic_energy_and_motion": "O 58%, Si 42%"}, {"frequency_cm-1": 391, "symmetry": "B1g", "allowed_in": "Raman", "gruneisen_parameter": 0.46, "slope_cm-1_per_GPa": 1.9, "kinetic_energy_and_motion": "O 69%, Si 30%"}, {"frequency_cm-1": 400, "symmetry": "Eg", "allowed_in": "Raman", "gruneisen_parameter": 0.44, "slope_cm-1_per_GPa": 1.9, "kinetic_energy_and_motion": "O 75%, Si 17%"}, {"frequency_cm-1": 401, "symmetry": "Eu", "allowed_in": "infrared", "gruneisen_parameter": 0.49, "slope_cm-1_per_GPa": 2.0, "kinetic_energy_and_motion": "O 75%, Si 17%"}, {"frequency_cm-1": 412, "symmetry": "B2u", "allowed_in": "neither Raman nor infrared", "gruneisen_parameter": 0.62, "slope_cm-1_per_GPa": 2.7, "kinetic_energy_and_motion": "O 98%"}, {"frequency_cm-1": 414, "symmetry": "B2g", "allowed_in": "Raman", "gruneisen_parameter": 0.88, "slope_cm-1_per_GPa": 3.8, "kinetic_energy_and_motion": "O 97%"}, {"frequency_cm-1": 418, "symmetry": "A2u", "allowed_in": "infrared", "gruneisen_parameter": 0.08, "slope_cm-1_per_GPa": 0.3, "kinetic_energy_and_motion": "O 89%"}, {"frequency_cm-1": 420, "symmetry": "Eu", "allowed_in": "infrared", "gruneisen_parameter": 0.12, "slope_cm-1_per_GPa": 0.5, "kinetic_energy_and_motion": "O 65%, Si 32%"}, {"frequency_cm-1": 420, "symmetry": "A2g", "allowed_in": "neither Raman nor infrared", "gruneisen_parameter": 0.13, "slope_cm-1_per_GPa": 0.6, "kinetic_energy_and_motion": "O 90%"}, {"frequency_cm-1": 422, "symmetry": "A1u", "allowed_in": "neither Raman nor infrared", "gruneisen_parameter": 0.46, "slope_cm-1_per_GPa": 2.0, "kinetic_energy_and_motion": "O 69%, Si 29%"}, {"frequency_cm-1": 422, "symmetry": "A1g", "allowed_in": "Raman", "gruneisen_parameter": 0.44, "slope_cm-1_per_GPa": 1.9, "kinetic_energy_and_motion": "O 69%, Si 31%"}, {"frequency_cm-1": 424, "symmetry": "B2g", "allowed_in": "Raman", "gruneisen_parameter": 0.99, "slope_cm-1_per_GPa": 4.4, "kinetic_energy_and_motion": "O 94%"}, {"frequency_cm-1": 424, "symmetry": "Eg", "allowed_in": "Raman", "gruneisen_parameter": 0.16, "slope_cm-1_per_GPa": 0.7, "kinetic_energy_and_motion": "O 65%, Si 32%"}, {"frequency_cm-1": 431, "symmetry": "Eg", "allowed_in": "Raman", "gruneisen_parameter": 1.02, "slope_cm-1_per_GPa": 4.6, "kinetic_energy_and_motion": "O 86%"}, {"frequency_cm-1": 431, "symmetry": "Eu", "allowed_in": "infrared", "gruneisen_parameter": 1.02, "slope_cm-1_per_GPa": 4.6, "kinetic_energy_and_motion": "O 86%"}, {"frequency_cm-1": 444, "symmetry": "B2u", "allowed_in": "neither Raman nor infrared", "gruneisen_parameter": 1.17, "slope_cm-1_per_GPa": 5.5, "kinetic_energy_and_motion": "O 90%"}, {"frequency_cm-1": 453, "symmetry": "B1g", "allowed_in": "Raman", "gruneisen_parameter": 1.08, "slope_cm-1_per_GPa": 5.1, "kinetic_energy_and_motion": "O 78%, Si 22%"}, {"frequency_cm-1": 464, "symmetry": "B1u", "allowed_in": "neither Raman nor infrared", "gruneisen_parameter": 1.17, "slope_cm-1_per_GPa": 5.7, "kinetic_energy_and_motion": "O 80%, Si 20%"}, {"frequency_cm-1": 469, "symmetry": "A1g", "allowed_in": "Raman", "gruneisen_parameter": 0.65, "slope_cm-1_per_GPa": 3.2, "kinetic_energy_and_motion": "O 91%"}, {"frequency_cm-1": 472, "symmetry": "Eu", "allowed_in": "infrared", "gruneisen_parameter": 0.68, "slope_cm-1_per_GPa": 3.4, "kinetic_energy_and_motion": "O 68%, Si 27%"}, {"frequency_cm-1": 473, "symmetry": "Eg", "allowed_in": "Raman", "gruneisen_parameter": 0.67, "slope_cm-1_per_GPa": 3.3, "kinetic_energy_and_motion": "O 67%, Si 28%"}, {"frequency_cm-1": 475, "symmetry": "A1u", "allowed_in": "neither Raman nor infrared", "gruneisen_parameter": 0.71, "slope_cm-1_per_GPa": 3.5, "kinetic_energy_and_motion": "O 91%"}, {"frequency_cm-1": 489, "symmetry": "A2g", "allowed_in": "neither Raman nor infrared", "gruneisen_parameter": 0.83, "slope_cm-1_per_GPa": 4.2, "kinetic_energy_and_motion": "O 91%"}, {"frequency_cm-1": 493, "symmetry": "A2u", "allowed_in": "infrared", "gruneisen_parameter": 0.91, "slope_cm-1_per_GPa": 4.7, "kinetic_energy_and_motion": "O 91%"}, {"frequency_cm-1": 517, "symmetry": "Eu", "allowed_in": "infrared", "gruneisen_parameter": 0.95, "slope_cm-1_per_GPa": 5.2, "kinetic_energy_and_motion": "O 62%, Si 27%"}, {"frequency_cm-1": 528, "symmetry": "Eg", "allowed_in": "Raman", "gruneisen_parameter": 0.97, "slope_cm-1_per_GPa": 5.4, "kinetic_energy_and_motion": "O 62%, Si 26%"}, {"frequency_cm-1": 543, "symmetry": "A2u", "allowed_in": "infrared", "gruneisen_parameter": 0.49, "slope_cm-1_per_GPa": 2.8, "kinetic_energy_and_motion": "O 74%, Si 26%"}, {"frequency_cm-1": 556, "symmetry": "A1u", "allowed_in": "neither Raman nor infrared", "gruneisen_parameter": 0.69, "slope_cm-1_per_GPa": 4.0, "kinetic_energy_and_motion": "O 60%, Si 39%"}, {"frequency_cm-1": 561, "symmetry": "A1g", "allowed_in": "Raman", "gruneisen_parameter": 0.72, "slope_cm-1_per_GPa": 4.2, "kinetic_energy_and_motion": "O 61%, Si 39%"}, {"frequency_cm-1": 568, "symmetry": "A2g", "allowed_in": "neither Raman nor infrared", "gruneisen_parameter": 0.49, "slope_cm-1_per_GPa": 2.9, "kinetic_energy_and_motion": "O 56%, Si 44%"}, {"frequency_cm-1": 575, "symmetry": "A2u", "allowed_in": "infrared", "gruneisen_parameter": 0.21, "slope_cm-1_per_GPa": 1.3, "kinetic_energy_and_motion": "Si 61%, O 39%"}, {"frequency_cm-1": 591, "symmetry": "Eu", "allowed_in": "infrared", "gruneisen_parameter": 0.66, "slope_cm-1_per_GPa": 4.1, "kinetic_energy_and_motion": "Si 57%, O 38%"}, {"frequency_cm-1": 593, "symmetry": "Eg", "allowed_in": "Raman", "gruneisen_parameter": 0.7, "slope_cm-1_per_GPa": 4.3, "kinetic_energy_and_motion": "Si 57%, O 38%"}, {"frequency_cm-1": 614, "symmetry": "A2g", "allowed_in": "neither Raman nor infrared", "gruneisen_parameter": 0.38, "slope_cm-1_per_GPa": 2.4, "kinetic_energy_and_motion": "O 66%, Si 34%"}, {"frequency_cm-1": 651, "symmetry": "B2u", "allowed_in": "neither Raman nor infrared", "gruneisen_parameter": 0.38, "slope_cm-1_per_GPa": 2.6, "kinetic_energy_and_motion": "Si 76%, O 24%"}, {"frequency_cm-1": 653, "symmetry": "B2g", "allowed_in": "Raman", "gruneisen_parameter": 0.4, "slope_cm-1_per_GPa": 2.7, "kinetic_energy_and_motion": "Si 75%, O 25%"}, {"frequency_cm-1": 655, "symmetry": "Eu", "allowed_in": "infrared", "gruneisen_parameter": 0.45, "slope_cm-1_per_GPa": 3.1, "kinetic_energy_and_motion": "Si 69%, O 30%"}, {"frequency_cm-1": 656, "symmetry": "Eg", "allowed_in": "Raman", "gruneisen_parameter": 0.44, "slope_cm-1_per_GPa": 3.0, "kinetic_energy_and_motion": "Si 69%, O 30%"}, {"frequency_cm-1": 752, "symmetry": "Eu", "allowed_in": "infrared", "gruneisen_parameter": 0.37, "slope_cm-1_per_GPa": 2.9, "kinetic_energy_and_motion": "Si 88%"}, {"frequency_cm-1": 753, "symmetry": "Eg", "allowed_in": "Raman", "gruneisen_parameter": 0.37, "slope_cm-1_per_GPa": 2.9, "kinetic_energy_and_motion": "Si 87%"}, {"frequency_cm-1": 756, "symmetry": "B1g", "allowed_in": "Raman", "gruneisen_parameter": 0.41, "slope_cm-1_per_GPa": 3.2, "kinetic_energy_and_motion": "Si 83%, O 17%; stretches Si–O"}, {"frequency_cm-1": 767, "symmetry": "B1u", "allowed_in": "neither Raman nor infrared", "gruneisen_parameter": 0.47, "slope_cm-1_per_GPa": 3.8, "kinetic_energy_and_motion": "Si 79%, O 21%; stretches Si–O"}, {"frequency_cm-1": 767, "symmetry": "B2g", "allowed_in": "Raman", "gruneisen_parameter": 0.38, "slope_cm-1_per_GPa": 3.1, "kinetic_energy_and_motion": "Si 81%, O 18%; stretches Si–O"}, {"frequency_cm-1": 778, "symmetry": "B2u", "allowed_in": "neither Raman nor infrared", "gruneisen_parameter": 0.45, "slope_cm-1_per_GPa": 3.6, "kinetic_energy_and_motion": "Si 78%, O 22%; stretches Si–O"}, {"frequency_cm-1": 782, "symmetry": "A1g", "allowed_in": "Raman", "gruneisen_parameter": 0.34, "slope_cm-1_per_GPa": 2.7, "kinetic_energy_and_motion": "Si 82%, O 18%"}, {"frequency_cm-1": 792, "symmetry": "A1u", "allowed_in": "neither Raman nor infrared", "gruneisen_parameter": 0.37, "slope_cm-1_per_GPa": 3.1, "kinetic_energy_and_motion": "Si 83%, O 17%"}, {"frequency_cm-1": 972, "symmetry": "B1g", "allowed_in": "Raman", "gruneisen_parameter": 0.65, "slope_cm-1_per_GPa": 6.6, "kinetic_energy_and_motion": "O 71%, Si 29%; stretches Si–O"}, {"frequency_cm-1": 974, "symmetry": "B1u", "allowed_in": "neither Raman nor infrared", "gruneisen_parameter": 0.65, "slope_cm-1_per_GPa": 6.7, "kinetic_energy_and_motion": "O 71%, Si 29%; stretches Si–O"}, {"frequency_cm-1": 994, "symmetry": "B2g", "allowed_in": "Raman", "gruneisen_parameter": 0.65, "slope_cm-1_per_GPa": 6.8, "kinetic_energy_and_motion": "O 59%, Si 41%; stretches Si–O"}, {"frequency_cm-1": 996, "symmetry": "B2u", "allowed_in": "neither Raman nor infrared", "gruneisen_parameter": 0.65, "slope_cm-1_per_GPa": 6.8, "kinetic_energy_and_motion": "O 59%, Si 41%; stretches Si–O"}, {"frequency_cm-1": 1000, "symmetry": "Eg", "allowed_in": "Raman", "gruneisen_parameter": 0.63, "slope_cm-1_per_GPa": 6.6, "kinetic_energy_and_motion": "O 64%, Si 36%; stretches Si–O"}, {"frequency_cm-1": 1000, "symmetry": "Eu", "allowed_in": "infrared", "gruneisen_parameter": 0.65, "slope_cm-1_per_GPa": 6.8, "kinetic_energy_and_motion": "O 64%, Si 36%; stretches Si–O"}, {"frequency_cm-1": 1009, "symmetry": "Eu", "allowed_in": "infrared", "gruneisen_parameter": 0.65, "slope_cm-1_per_GPa": 6.8, "kinetic_energy_and_motion": "O 63%, Si 37%; stretches Si–O"}, {"frequency_cm-1": 1010, "symmetry": "Eg", "allowed_in": "Raman", "gruneisen_parameter": 0.64, "slope_cm-1_per_GPa": 6.8, "kinetic_energy_and_motion": "O 62%, Si 38%; stretches Si–O"}, {"frequency_cm-1": 1019, "symmetry": "A2u", "allowed_in": "infrared", "gruneisen_parameter": 0.65, "slope_cm-1_per_GPa": 7.0, "kinetic_energy_and_motion": "O 78%, Si 22%; stretches Si–O"}, {"frequency_cm-1": 1019, "symmetry": "A2g", "allowed_in": "neither Raman nor infrared", "gruneisen_parameter": 0.64, "slope_cm-1_per_GPa": 6.8, "kinetic_energy_and_motion": "O 78%, Si 22%; stretches Si–O"}, {"frequency_cm-1": 1021, "symmetry": "A1g", "allowed_in": "Raman", "gruneisen_parameter": 0.66, "slope_cm-1_per_GPa": 7.0, "kinetic_energy_and_motion": "O 78%, Si 22%; stretches Si–O"}, {"frequency_cm-1": 1022, "symmetry": "A1u", "allowed_in": "neither Raman nor infrared", "gruneisen_parameter": 0.66, "slope_cm-1_per_GPa": 7.1, "kinetic_energy_and_motion": "O 79%, Si 21%; stretches Si–O"}, {"frequency_cm-1": 1055, "symmetry": "Eg", "allowed_in": "Raman", "gruneisen_parameter": 0.65, "slope_cm-1_per_GPa": 7.2, "kinetic_energy_and_motion": "O 79%, Si 21%; stretches Si–O"}, {"frequency_cm-1": 1055, "symmetry": "Eu", "allowed_in": "infrared", "gruneisen_parameter": 0.65, "slope_cm-1_per_GPa": 7.2, "kinetic_energy_and_motion": "O 79%, Si 21%; stretches Si–O"}, {"frequency_cm-1": 1056, "symmetry": "B1g", "allowed_in": "Raman", "gruneisen_parameter": 0.61, "slope_cm-1_per_GPa": 6.7, "kinetic_energy_and_motion": "O 83%, Si 17%; stretches Si–O"}, {"frequency_cm-1": 1057, "symmetry": "B1u", "allowed_in": "neither Raman nor infrared", "gruneisen_parameter": 0.61, "slope_cm-1_per_GPa": 6.7, "kinetic_energy_and_motion": "O 83%, Si 17%; stretches Si–O"}, {"frequency_cm-1": 1074, "symmetry": "A2g", "allowed_in": "neither Raman nor infrared", "gruneisen_parameter": 0.58, "slope_cm-1_per_GPa": 6.6, "kinetic_energy_and_motion": "O 67%, Si 33%; stretches Si–O"}, {"frequency_cm-1": 1079, "symmetry": "A2u", "allowed_in": "infrared", "gruneisen_parameter": 0.64, "slope_cm-1_per_GPa": 7.2, "kinetic_energy_and_motion": "O 64%, Si 36%; stretches Si–O"}, {"frequency_cm-1": 1089, "symmetry": "A1g", "allowed_in": "Raman", "gruneisen_parameter": 0.58, "slope_cm-1_per_GPa": 6.7, "kinetic_energy_and_motion": "O 61%, Si 39%; stretches Si–O"}, {"frequency_cm-1": 1100, "symmetry": "A1u", "allowed_in": "neither Raman nor infrared", "gruneisen_parameter": 0.61, "slope_cm-1_per_GPa": 7.0, "kinetic_energy_and_motion": "O 61%, Si 39%; stretches Si–O"}, {"frequency_cm-1": 1103, "symmetry": "Eu", "allowed_in": "infrared", "gruneisen_parameter": 0.54, "slope_cm-1_per_GPa": 6.3, "kinetic_energy_and_motion": "O 80%, Si 20%; stretches Si–O"}, {"frequency_cm-1": 1105, "symmetry": "Eg", "allowed_in": "Raman", "gruneisen_parameter": 0.55, "slope_cm-1_per_GPa": 6.3, "kinetic_energy_and_motion": "O 80%, Si 20%; stretches Si–O"}, {"frequency_cm-1": 1107, "symmetry": "B2g", "allowed_in": "Raman", "gruneisen_parameter": 0.5, "slope_cm-1_per_GPa": 5.8, "kinetic_energy_and_motion": "O 85%; stretches Si–O"}, {"frequency_cm-1": 1107, "symmetry": "B2u", "allowed_in": "neither Raman nor infrared", "gruneisen_parameter": 0.5, "slope_cm-1_per_GPa": 5.8, "kinetic_energy_and_motion": "O 85%, Si 15%; stretches Si–O"}, {"frequency_cm-1": 1151, "symmetry": "B1u", "allowed_in": "neither Raman nor infrared", "gruneisen_parameter": 0.61, "slope_cm-1_per_GPa": 7.4, "kinetic_energy_and_motion": "O 85%; stretches Si–O"}, {"frequency_cm-1": 1152, "symmetry": "B1g", "allowed_in": "Raman", "gruneisen_parameter": 0.62, "slope_cm-1_per_GPa": 7.5, "kinetic_energy_and_motion": "O 85%; stretches Si–O"}, {"frequency_cm-1": 1168, "symmetry": "Eu", "allowed_in": "infrared", "gruneisen_parameter": 0.6, "slope_cm-1_per_GPa": 7.3, "kinetic_energy_and_motion": "O 84%, Si 16%; stretches Si–O"}, {"frequency_cm-1": 1174, "symmetry": "Eg", "allowed_in": "Raman", "gruneisen_parameter": 0.61, "slope_cm-1_per_GPa": 7.5, "kinetic_energy_and_motion": "O 83%, Si 17%; stretches Si–O"}, {"frequency_cm-1": 1201, "symmetry": "A2u", "allowed_in": "infrared", "gruneisen_parameter": 0.55, "slope_cm-1_per_GPa": 7.0, "kinetic_energy_and_motion": "O 80%, Si 20%; stretches Si–O"}, {"frequency_cm-1": 1291, "symmetry": "A2g", "allowed_in": "neither Raman nor infrared", "gruneisen_parameter": 0.55, "slope_cm-1_per_GPa": 7.5, "kinetic_energy_and_motion": "O 72%, Si 28%; stretches Si–O"}], "bulk_modulus_GPa": 96, "percent_change_of_axes_for_1_percent_of_volume": {"a": 0.18, "c": 0.64}}, "ground_state": {"method": "r²SCAN", "program": "dft", "energy_above_hull_meV_per_atom": 5, "magnetic_order": "ferromagnetic", "kind_of_order_is_decided_in_this_method": false}, "notes_on_the_results": {"notes": ["A separate calculation of its harmonic spectrum, by frozen waves, found no imaginary mode at its own wavevectors.", "The remaining notes are on the crystal's structure and ground state.", "The magnetic order is undecided, since the lowest states are too close to rank with confidence.", "Without a U, the gap in r²SCAN of a compound with moments on an open d shell can be several times too narrow."]}, "run_times": {"this_property": ["r²SCAN relaxation in a fixed cell, 5 runs (64 atoms, 75 k-points, spin-polarised): from 62 s (2 steps) to 1.9 min (5 steps) on 16 vCPUs (AMD EPYC), summing to 7.4 min.", "r²SCAN finite-difference Γ-point phonons with their ground state, 3 runs (64 atoms, 16 k-points, spin-polarised): 9.9 to 17 min each on 16 vCPUs, summing to 37 min.", "Together these used 12 vCPU-hours."]}}